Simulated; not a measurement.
{"formula": "CoRhAsO6", "space_group": "P-31c", "property": "electric field gradients and quadrupole couplings", "method": {"name": "r²SCAN+U (U = 2.3 eV on Co)", "program": "dft", "known_error": "In our tests on 74 crystals, none a known magnet or with a U, 83 quadrupole couplings lay typically 10% from the measured ones, but small ones can be far off, and in four salts with nearly degenerate d orbitals Fe's Mössbauer splittings were mostly 1.6 to 3 times too large."}, "notes": ["The gradients are for atoms at rest. Vzz is the tensor's principal value of largest size. A coupling is the size of eQVzz/h, for the isotope's tabulated quadrupole moment Q (Stone, IAEA, INDC(NDS)-0833, 2021).", "The gradients are those of the magnetic state, whose order, uneven filling of the orbitals or slight distortion can give a site a gradient or an asymmetry that the structure's symmetry forbids. Where it makes a site's atoms differ, the largest is given. An NQR line leaves out the hyperfine field of that order, which would split it.", "The remaining notes are on the crystal's structure and ground state.", "r²SCAN+U can choose the wrong magnetic order, or give one to a crystal that really has none."], "caution": "Some of these results are doubtful; see the notes after them.", "structure": {"cell": {"a": 4.949, "c": 8.677}, "sites": [["Co", "2b", 0, 0, 0], ["Rh", "2c", "1/3", "2/3", 0.25], ["As", "2d", "2/3", "1/3", 0.25], ["O", "12i", 0.0184, 0.3606, 0.6342]], "relaxed_in": "r²SCAN+U (U = 2.3 eV on Co)", "starting_structure": "a calculated one from the Alexandria database"}, "values": {"sites": {"Co": {"Vzz_1e21_V_per_m2": 7.38, "asymmetry": 0.0, "isotope": "59Co", "quadrupole_coupling_size_MHz": 74.9, "highest_NQR_line_MHz": 16.1}, "Rh": {"Vzz_1e21_V_per_m2": 1.38, "asymmetry": 0.0}, "As": {"Vzz_1e21_V_per_m2": 2.66, "asymmetry": 0.0, "Vzz_axis": "along c", "isotope": "75As", "quadrupole_coupling_size_MHz": 20.0, "highest_NQR_line_MHz": 9.98}, "O": {"Vzz_1e21_V_per_m2": -8.37, "asymmetry": 0.53, "isotope": "17O", "quadrupole_coupling_size_MHz": 5.18, "highest_NQR_line_MHz": 1.48}}}, "ground_state": {"method": "r²SCAN+U", "program": "dft", "energy_above_hull_meV_per_atom": 78, "magnetic_order": "ferromagnetic", "kind_of_order_is_decided_in_this_method": false}, "notes_on_the_results": {"notes": ["By Löwdin's projections, As's p orbital along the axis of Vzz holds 0.64 electrons, and the two across it 0.67 each on average. These counts move charge from anions to cations, so they compare only between sites with like neighbours, and to about 0.03 electron. In our tests an imbalance of under 0.2 electron followed the gradient poorly.", "At Co, Rh and O, a coarser mesh of k-points may change the gradient by up to a quarter, or by 0.04 × 10²¹ V/m² where it is small.", "The remaining notes are on the crystal's structure and ground state.", "The magnetic order is undecided, since the lowest states are too close to rank with confidence.", "The Co and Rh ions lie on a symmetry axis and, by a rough count from the net moment, may have their d level partly filled, and no run started from a Jahn–Teller distortion that alternates from ion to ion. So r²SCAN+U could have missed a gap that needs such a distortion, or an order of the orbitals or charges.", "The electrons with a U may settle in several states, and this is the lowest that a search found in this cell.", "The crystal comes out as a metal with its U, which suits insulators: a U favours moments, and an order of charges or orbitals that would open a gap can be missed.", "The ground state leaves out spin–orbit coupling, which is strong on Rh, and can change or remove the moments, and with them the order and any gap."]}, "run_times": {"this_property": ["r²SCAN+U single point with electric field gradients, 2 runs (18 atoms, spin-polarised): 47 s (600 k-points) and 56 s (1,296 k-points) on 16 vCPUs (AMD EPYC).", "r²SCAN+U single point (18 atoms, 294 k-points, spin-polarised): 24 s on 16 vCPUs (AMD EPYC).", "Together these used 34 vCPU-minutes."]}}